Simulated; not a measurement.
{"formula": "Ba2CaIrO6", "space_group": "Fm-3m", "property": "surface energy and band edges", "of": {"face": "(1 1 1)", "terminations": ["Ca, with Ba at 1.21 Å beneath it as cut", "Ba, with 3 O at 0.10 Å beneath it as cut"]}, "method": {"name": "r²SCAN on a slab", "program": "dft"}, "notes": ["The cut breaks 19.8 Ba–O (2.96 Å) and 9.9 Ca–O (2.26 Å) bonds per nm², for the two new faces together.", "The slab's two sides differ, so its energy and stress are their means, and any pair of numbers is in the order of the terminations.", "The slab is bare and stoichiometric. A learned potential (PET-OMat) chose its cut.", "The values leave out spin–orbit coupling.", "The remaining notes are on the crystal's structure and ground state.", "The magnetic orders were compared without spin–orbit coupling, which is strong on Ir, and can change which is lowest.", "r²SCAN can choose the wrong magnetic order, or give one to a crystal that really has none."], "caution": "Some of these results are doubtful; see the notes after them.", "values": {"mean_surface_energy_J_per_m2": null, "ionisation_energy_eV": null, "electron_affinity_eV": null}, "structure": {"cell": {"a": 8.37}, "sites": [["Ba", "8c", 0.25, 0.25, 0.25], ["Ca", "4a", 0, 0, 0], ["Ir", "4b", 0.5, 0.5, 0.5], ["O", "24e", 0.2698, 0, 0]], "relaxed_in": "r²SCAN", "starting_structure": "a measured one from the Crystallography Open Database", "slab": {"atoms": 100, "thickness_A": 24.2, "surface_cell": {"a": 5.92, "b": 10.25, "gamma": 90.0}}}, "ground_state": {"method": "r²SCAN", "program": "dft", "energy_above_hull_meV_per_atom": 0, "magnetic_order": "antiferromagnetic"}, "notes_on_the_results": {"notes": ["As cut, the slab has an electric field inside, from a polar cut or from charge that passes between its sides, and it wasn't relaxed. Another termination of this face needn't have one. Such a field tilts a slab's levels, and makes its energy depend on its thickness. So its figures are unreliable, and none is given as a value.", "The remaining notes are on the crystal's structure and ground state.", "Without a U, the gap in r²SCAN of a compound with moments on an open d shell can be several times too narrow."], "on_the_method": {"known_error": "None applies, since it gives no value."}}, "run_times": {"this_property": ["The learned potential PET-OMat, first guess at the structure, which DFT may not use (20 atoms): 11 s on 4 vCPUs (Intel Xeon).", "The learned potential PET-OMat, screening and relaxations of candidate slabs, 4 runs: from 2.4 min (at most 96 atoms, 1 face) to 7.8 min (at most 200 atoms, 2 faces) on 16 vCPUs (AMD EPYC), summing to 18 min.", "r²SCAN single point, 11 runs (spin-polarised): from 6 s (20 atoms, 5×5×5 k-mesh) to 6.3 min (100 atoms, 15 k-points, cell with vacuum) on 16 vCPUs (AMD EPYC), summing to 20 min.", "r²SCAN single point, 5 runs (spin-polarised): from 24 s (20 atoms, 120 k-points) to 4.8 min (60 atoms, 15 k-points, cell with vacuum) on 4 vCPUs, summing to 12 min.", "r²SCAN single point (100 atoms, 60 k-points, spin-polarised, cell with vacuum): 11 min on 32 vCPUs (AMD EPYC).", "r²SCAN single point (20 atoms, 840 k-points, spin-polarised): 5 s on one H100 GPU.", "r²SCAN relaxation in a fixed cell, 2 runs (40 atoms, spin-polarised, cell with vacuum): 2.4 min (16 k-points, 6 steps) and 15 min (12 k-points, 7 steps) on 4 vCPUs.", "r²SCAN relaxation in a fixed cell, 4 runs (spin-polarised, cell with vacuum): from 47 s (40 atoms, 49 k-points, 3 steps) to 4.2 min (100 atoms, 12 k-points, 5 steps) on 16 vCPUs (AMD EPYC), summing to 8.4 min.", "r²SCAN relaxation in a fixed cell (60 atoms, 12 k-points, spin-polarised, cell with vacuum, 6 steps): 7 s on one H100 GPU.", "r²SCAN single point with band energies, 3 runs (spin-polarised, cell with vacuum): from 3.0 min (60 atoms, 20 k-points, bands at 22 k-points) to 6.5 min (100 atoms, 15 k-points, bands at 18 k-points) on 16 vCPUs (AMD EPYC), summing to 14 min.", "r²SCAN single point with band energies, 2 runs (20 atoms, bands at 1 k-point, spin-polarised): 18 s (32 k-points) and 23 s (64 k-points) on 4 vCPUs (AMD EPYC).", "HSE06 single point with band energies (20 atoms, 32 k-points, bands at 2 k-points, spin-polarised): 47 s on 16 vCPUs (Intel Xeon Platinum 8375C).", "HSE06 single point, 2 runs (40 atoms, spin-polarised, cell with vacuum): 38 min (6 k-points) and 1.7 h (16 k-points) on 16 vCPUs (AMD EPYC).", "HSE06 single point, unfinished (60 atoms, 6 k-points, spin-polarised, cell with vacuum): 5.0 h on 16 vCPUs (AMD EPYC).", "Together these used 142 vCPU-hours and 13 s of an H100.", "These runs were for 4 cuts of its faces together."]}}